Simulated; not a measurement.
{"formula": "Li2MnSiO4", "space_group": "Pmn2_1", "property": "Bader charges", "method": {"name": "r²SCAN+U (U = 1.7 eV on Mn), with Bader's analysis of the density", "program": "our DFT code", "known_error": "In our tests on over 100 crystals, our DFT code's and VASP's mean charges of an element differed by 0.01 e in the median, and by about 0.3 e at most, in perchlorates, where our DFT code's match a calculation with all the electrons."}, "notes": ["A Bader charge is not an oxidation state: in a salt it's usually smaller, and in an alloy it also counts how the atoms share the space.", "Our own script averages the atoms' charges, and gives any maximum of the density on a bond between two like atoms of a non-metal or metalloid to those atoms.", "The remaining notes are on the crystal's structure and ground state.", "In our tests on oxides of divalent Mn or Ni, the gap in r²SCAN with a U was mostly too narrow, by up to 1.8 eV.", "r²SCAN+U can choose the wrong magnetic order, or give one to a crystal that really has none."], "structure": {"cell": {"a": 6.312, "b": 5.343, "c": 4.968}, "sites": [["Li", "4b", 0.2492, 0.1691, 0], ["Mn", "2a", 0, 0.3297, 0.4971], ["Si", "2a", 0, 0.6793, 0.0071], ["O", "2a", 0, 0.3839, 0.913], ["O", "2a", 0, 0.6875, 0.3365], ["O", "4b", 0.2118, 0.8212, 0.8932]], "relaxed_in": "r²SCAN+U (U = 1.7 eV on Mn)", "starting_structure": "a measured one from the Crystallography Open Database"}, "values": {"mean_charges_e": {"Li": 0.89, "Mn": 1.49, "Si": 3.3, "O": -1.64}, "mean_basin_volumes_Å3": {"Li": 3.0, "Mn": 11.8, "Si": 2.8, "O": 15.8}}, "ground_state": {"method": "r²SCAN+U", "program": "our DFT code", "energy_above_hull_meV_per_atom": 0, "magnetic_order": "antiferromagnetic"}, "run_times": {"this_property": ["Our DFT code, r²SCAN+U single point with Bader charges (32 atoms, 5×5×5 k-mesh, spin-polarised): 43 s on 16 vCPUs (AMD EPYC)."]}}